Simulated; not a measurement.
{"material": "perovskite BaZrO₃, as a (001) film at −1% biaxial strain", "wanted": "its permittivity, soft modes and gap, as a capacitor's dielectric", "series": ["perovskite BaMO₃, as a (001) film at −1% biaxial strain: M changes", "perovskite AZrO₃, as a (001) film at −1% biaxial strain: A changes", "perovskite BaZrO₃, as a (001) film under biaxial strain: the strain changes"], "method": "Plane-wave PAW DFT in VASP 6.6.1 (a patched build, r10 and r13), at 0 K and without spin, in a neutral periodic cell, Ba₄Zr₄O₁₂. It has a cutoff of 600 eV, mostly the GW potentials, a correction for Pulay stress, and 16 k-points, moved a quarter of a step off Γ. The learned potential PET-MAD searched for distortions from 34 shaken starts, in 2 orientations, and PBEsol relaxed its lowest 3 minima and went on from the lowest. Each functional relaxed the atoms and the lattice itself, and went on downhill wherever a vibration at Γ was unstable, alone or with a strain, whose stiffness was taken from the learned potential. So only distortions with this cell's period were tried. The film is a bulk cell with no surfaces, which can stretch and shear out of its plane. Its strain is counted from the stress-free cell's lattice in the same functional, made cubic at its own volume, and is positive in tension. Force constants are by central differences: along all 57 directions in PBEsol, and along the soft and polar ones (12 in r²SCAN+rVV10 and 12 in the LDA) in the others, with PBEsol's between the rest. Optical permittivities and Born charges are by perturbation theory, which VASP doesn't have for meta-GGAs. So each permittivity that is labelled r²SCAN+rVV10 has that functional's structure and forces, but PBEsol's optical part and Born charges on that structure. For fields of 1 MV/cm, the atoms are relaxed at fixed strain under the field's forces on their zero-field Born charges, with the symmetry that the field leaves. Gaps are on a finer mesh through Γ. A hybrid's is for the r²SCAN+rVV10 structure, as PBEsol's gap there plus the hybrid's change from it on a coarse mesh. The dielectric-dependent hybrid is PBE0 with its share of exact exchange set to 1 over PBEsol's mean optical permittivity there. In the LDA the force constants and the relaxations in a field have a real-space grid twice as fine as the structure's, since the force on Zr is sensitive to it.", "definitions": "Permittivities are relative and at fixed strain, for one domain with classical ions at 0 K, and have no part from moving walls, hopping defects or carriers. a, b and c are the conventional axes of the ideal perovskite structure, as this cell deforms them. Where it shears them, values along a, b and c are along the three perpendicular directions that lie nearest to them. A mean is a third of the trace. A numerical range is for every force constant being 0.1 eV/Å² stiffer or softer, and a permittivity is given as over a value where a direction that carries a dipole is too flat to resolve. The permittivity between two fields is the change in electric displacement over the change in field, each applied to the relaxed cell. An axis's soft mode is the lowest transverse vibration that gives at least a tenth of the ions' permittivity along it, or else the one that gives most. Where several give about a tenth, a slight change in the forces can change which that is. Even with no strain, a film's plane can split equal vibrations, and so their share. A negative frequency is an imaginary one. A polar distortion is one that allows a polarisation which the ions on their ideal sites wouldn't, and may be only a dopant's off-centring. Shifts are from the nearest ideal sites, less the anions' mean shift. Their polarisation has no part from the electrons, and includes that of the atoms that move around a dopant or vacancy, which isn't ferroelectricity. Space groups hold within 0.012 Å, and coordinations are Hoppe's effective ones. A cell's framework is the bonds of the cations on Zr's sites, up to 1.3 times each one's mean length. The cell counts as its phase while it keeps most of the ideal framework's bonds, gains few others, and keeps roughly its shape, so it may be tilted, distorted, or rebuilt around a dopant.", "known_errors": ["Against measurements, where the first method is judged by marks that were set beforehand. In these checks alone, a cell with any polar distortion counts as having a 1/ε of 0, since none of the measured crystals is ferroelectric.", "1/ε of zirconates, hafnates, scandates and like perovskites at room temperature, in r²SCAN+rVV10, PBEsol and the LDA: 22 values are off by a mean 10%, 13% and 11%, or with signs −2.5%, −8% and −2.3% (mark 20%). That passes.", "1/ε between undoped oxides or their axes, in r²SCAN+rVV10, PBEsol and the LDA: 20 changes are off by 23%, 24% and 26% of their mean size (mark 50%); the sign is right in 20, 20 and 20 of 20 (mark 80%). That passes. Scored again afterwards, with each polar cell's own permittivity: 20 changes are off by 24%, 26% and 26% of their mean size; the sign is right in 20, 19 and 20 of 20.", "Anatase's soft mode under strain, with no measurement on strained rutile, in r²SCAN+rVV10, PBEsol and the LDA: 3 changes are off by 113%, 121% and 62% of their mean size (mark 50%); the sign is right in 3, 3 and 3 of 3 (mark 100%). That misses.", "The permittivity in a field has no check against measurements for such oxides.", "Undoped oxides' soft modes at room temperature, in r²SCAN+rVV10, PBEsol and the LDA: 11 values are off by a mean 17%, 27% and 15%, or with signs −14%, −27% and −9% (mark 15%). That misses.", "Lattice constants from rutile to RuO₂, IrO₂ and SnO₂, in r²SCAN+rVV10, PBEsol and the LDA: 6 changes are off by 10%, 17% and 16% of their mean size (mark 20%); the sign is right in 6, 6 and 6 of 6 (mark 100%). That passes.", "Undoped oxides' lattice constants at room temperature, in r²SCAN+rVV10, PBEsol and the LDA: 12 values are off by a mean 0.2%, 0.3% and 1.2%, or with signs −0.2%, −0.3% and −1.2% (mark 0.5%). That passes.", "Undoped oxides' optical permittivity, which for the first method is PBEsol's on its structure, in r²SCAN+rVV10, PBEsol and the LDA: 7 values are off by a mean 15%, 16% and 15%, or with signs 15%, 16% and 15% (mark 10%). That misses.", "Undoped oxides' gaps, mostly optical ones, in HSE06, the dielectric-dependent hybrid, r²SCAN+rVV10, PBEsol and the LDA: 18 values are off by a mean 8%, 6%, 29%, 42% and 40%, or with signs −2.6%, 3.0%, −29%, −42% and −40% (mark 10%); 11 changes are off by 38%, 20%, 38%, 48% and 43% of their mean size (mark 50%); the sign is right in 10, 11, 10, 9 and 10 of 11 (mark 80%). That passes.", "A ferroelectric cell's permittivity is that of one frozen domain. So a dopant or strain that makes it more polar can lower it here, and yet raise it at room temperature, by bringing the Curie point nearer. No such permittivity has a check against measurements.", "A finer k-mesh moved a soft mode's force constant by up to 0.1 eV/Å² in rutile, anatase and SrTiO₃, which is about 3% of a permittivity of 100, and 30% of one of 1,000. Equivalent axes can differ by as much. Four cases were repeated whole on finer meshes, which moved their gaps by under 1%.", "In the first 63 repeats in Quantum ESPRESSO, with other potentials, PBEsol's 1/ε differed by a median 3%. Soft crystals differed more: KTaO₃'s permittivity was about 330 here and 2,500 there, and BaO's 109 and 75.", "The learned potential slightly favours polar forms. Of the first 135 cells that were searched again from another seed, two ended lower, by 1 and 4 meV per formula unit. "], "static_permittivity_normal_to_the_film": {"r²SCAN+rVV10": 50.5, "PBEsol": 54.7, "LDA": 47.6}, "static_permittivity_along_a_b_c": {"r²SCAN+rVV10": [38.7, 38.7, 50.5], "PBEsol": [44.7, 44.7, 54.7], "LDA": [40.1, 40.1, 47.6]}, "mean_static_permittivity": {"r²SCAN+rVV10": 42.6, "PBEsol": 48.0, "LDA": 42.6}, "optical_permittivity_along_a_b_c": {"PBEsol on the r²SCAN+rVV10 structure": [4.94, 4.94, 4.95], "PBEsol": [4.93, 4.93, 4.99], "LDA": [4.92, 4.92, 4.98]}, "normal to the film": {"static_permittivity's_numerical_range": {"r²SCAN+rVV10": [49.0, 52.2], "PBEsol": [52.9, 56.7], "LDA": [46.3, 49.0]}, "permittivity_between_fields_of_±1_MV_per_cm": {"r²SCAN+rVV10": 50.1, "PBEsol": 54.2, "LDA": 47.6}, "polarisation_gained_in_each_field_uC_per_cm2": {"r²SCAN+rVV10": [4.34, 4.34], "PBEsol": [4.71, 4.71], "LDA": [4.12, 4.12]}, "energy_stored_in_each_field_J_per_cm3": {"r²SCAN+rVV10": [2.15, 2.15], "PBEsol": [2.34, 2.34], "LDA": [2.06, 2.06]}}, "soft_mode_along_a_b_c_per_cm": {"r²SCAN+rVV10": [125, 125, 126], "PBEsol": [116, 116, 123], "LDA": [123, 123, 135]}, "its_share_of_the_ions'_permittivity": {"r²SCAN+rVV10": [0.41, 0.41, 0.48], "PBEsol": [0.46, 0.46, 0.5], "LDA": [0.45, 0.45, 0.44]}, "the_cell's_lowest_and_highest_optical_vibration_per_cm": {"PBEsol": [62, 796]}, "gap_eV": {"r²SCAN+rVV10": 3.8, "PBEsol": 3.27, "LDA": 3.3, "HSE06": 4.81, "dielectric-dependent hybrid": 5.12}, "dielectric-dependent_hybrid's_share_of_exact_exchange": 0.202, "space_group": {"r²SCAN+rVV10": "I4/mcm", "PBEsol": "I4/mcm", "LDA": "I4/mcm"}, "a_b_c_A": {"r²SCAN+rVV10": [4.152, 4.152, 4.222], "PBEsol": [4.136, 4.136, 4.213], "LDA": [4.104, 4.104, 4.184]}, "angles_deg": {"r²SCAN+rVV10": [90.0, 90.0, 90.0], "PBEsol": [90.0, 90.0, 90.0], "LDA": [90.0, 90.0, 90.0]}, "volume_per_formula_unit_A3": {"r²SCAN+rVV10": 72.79, "PBEsol": 72.07, "LDA": 70.47}, "mean_polar_shift_of_Zr_along_a_b_c_A": {"r²SCAN+rVV10": [0.0, 0.0, 0.0], "PBEsol": [0.0, 0.0, 0.0], "LDA": [0.0, 0.0, 0.0]}, "mean_angle_at_the_anions_that_join_octahedra_deg": {"r²SCAN+rVV10": 173.4, "PBEsol": 171.1, "LDA": 170.2}, "as_a_film": {"normal_along_a_b_c": [0.0, 0.0, 1.0], "mean_stress_in_the_plane_GPa": {"r²SCAN+rVV10": -3.1, "PBEsol": -2.6, "LDA": -2.6}, "energy_over_the_stress-free_cell_meV_per_formula_unit": {"r²SCAN+rVV10": 13.9, "PBEsol": 9.8, "LDA": 9.0}}, "what_explains_them_in_r²SCAN+rVV10": {"by_element": {"Ba": {"mean_bond_A": 2.932, "shortest_bond_A": 2.838, "coordination": 11.5, "largest_shift_A": 0.0, "mean_PBEsol_born_charge_along_a_b_c_e": [2.72, 2.72, 2.79]}, "Zr": {"mean_bond_A": 2.092, "shortest_bond_A": 2.084, "coordination": 6.0, "largest_shift_A": 0.0, "mean_PBEsol_born_charge_along_a_b_c_e": [6.15, 6.15, 6.01]}, "O": {"largest_shift_A": 0.18, "mean_PBEsol_born_charge_along_a_b_c_e": [-2.96, -2.96, -2.93]}}, "framework's_bonds": {"ideal": 24, "lost": 0, "new": 0}, "valence_edge": {"over_the_mean_potential_at_the_oxygen_cores_eV": 121.64, "elements'_shares": {"O": 0.98}}, "conduction_edge": {"over_the_mean_potential_at_the_oxygen_cores_eV": 125.44, "elements'_shares": {"Zr": 0.88, "Ba": 0.07, "O": 0.05}}}, "changes": {"from": "perovskite BaZrO₃, as a (001) film at 0% biaxial strain", "1000 over the static permittivity normal to the film": {"r²SCAN+rVV10": -0.9, "PBEsol": -0.7, "LDA": -0.5, "methods_agree_on_the_sign": "yes"}, "1000 over the mean static permittivity": {"r²SCAN+rVV10": 3.0, "PBEsol": 3.2, "LDA": 3.7, "methods_agree_on_the_sign": "yes"}, "the permittivity between fields of ±1 MV/cm normal to the film": {"r²SCAN+rVV10": 1.9, "PBEsol": -0.1, "LDA": 0.2, "methods_agree_on_the_sign": "too close to tell"}, "the gap, in eV": {"r²SCAN+rVV10": 0.06, "PBEsol": 0.02, "LDA": 0.02, "HSE06": 0.06, "dielectric-dependent hybrid": 0.05, "methods_agree_on_the_sign": "too close to tell"}}, "r²SCAN+rVV10_structure": {"cell_A": [[4.152, 4.152, 0.0], [4.152, -4.152, 0.0], [0.0, 0.0, -8.445]], "fractional_positions": {"Ba": "0.0000 0.0000 0.5000; 0.0000 0.0000 0.0000; 0.5000 0.5000 0.5000; 0.5000 0.5000 0.0000", "Zr": "0.0000 0.5000 0.7500; 0.0000 0.5000 0.2500; 0.5000 0.0000 0.7500; 0.5000 0.0000 0.2500", "O": "0.0000 0.5000 0.5000; 0.0000 0.5000 0.0000; 0.2284 0.2284 0.7500; 0.5000 0.0000 0.5000; 0.2716 0.2716 0.2500; 0.5000 0.0000 0.0000; 0.2716 0.7284 0.7500; 0.2284 0.7716 0.2500; 0.7284 0.2716 0.7500; 0.7716 0.7716 0.7500; 0.7716 0.2284 0.2500; 0.7284 0.7284 0.2500"}}, "run_times": ["a search with the learned potential PET-MAD, 2 runs (20 atoms): 70 to 111 s each on 16 vCPUs (AMD EPYC, Intel Xeon).", "PBEsol relaxation in VASP, 8 runs (20 atoms): 161 to 1,376 s each on 16 vCPUs (AMD EPYC, Intel Xeon).", "PBEsol forces on displaced atoms in VASP, 2 runs (20 atoms): 631 to 1,087 s each on 16 vCPUs (AMD EPYC, Intel Xeon).", "r²SCAN+rVV10 relaxation in VASP, 3 runs (20 atoms): 866 to 1,271 s each on 16 vCPUs (AMD EPYC, Intel Xeon).", "PBEsol permittivity and Born charges by perturbation theory in VASP, 3 runs (20 atoms): 784 to 869 s each on 16 vCPUs (AMD EPYC, Intel Xeon).", "r²SCAN+rVV10 forces on displaced atoms in VASP, 4 runs (20 atoms): 616 to 1,099 s each on 16 vCPUs (AMD EPYC).", "r²SCAN+rVV10 relaxation under constant forces in VASP (20 atoms): 1,153 s on 16 vCPUs (AMD EPYC).", "r²SCAN+rVV10 levels on a fine mesh in VASP (20 atoms): 384 s on 16 vCPUs (AMD EPYC).", "PBEsol relaxation under constant forces in VASP (20 atoms): 258 s on 16 vCPUs (AMD EPYC).", "PBEsol levels on a fine mesh in VASP, 3 runs (20 atoms): 147 to 182 s each on 16 vCPUs (AMD EPYC, Intel Xeon).", "LDA relaxation in VASP, 2 runs (20 atoms): 267 to 296 s each on 16 vCPUs (AMD EPYC).", "LDA forces on displaced atoms in VASP, 3 runs (20 atoms): 335 to 508 s each on 16 vCPUs (AMD EPYC, Intel Xeon).", "LDA permittivity and Born charges by perturbation theory in VASP (20 atoms): 694 s on 16 vCPUs (AMD EPYC).", "LDA relaxation under constant forces in VASP (20 atoms): 192 s on 16 vCPUs (Intel Xeon).", "LDA levels on a fine mesh in VASP (20 atoms): 133 s on 16 vCPUs (AMD EPYC).", "HSE06 single point in VASP, 2 runs (20 atoms): 317 to 350 s each on 32 vCPUs (AMD EPYC).", "dielectric-dependent hybrid single point in VASP (20 atoms): 311 s on 32 vCPUs (AMD EPYC)."]}